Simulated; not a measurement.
{"step": "H2O* → OH* + H*", "face": "tetragonal WSi₂(112)", "about": "Part of a network of reactions for the thermal atomic layer deposition of WSi2 on itself. The slab was cut from the crystal at rev-vdW-DF2's lattice (a = 3.226, c = 7.858 Å), and is 8.4 Å thick, with its lowest 57% of atoms held and Si outermost. In rev-vdW-DF2 it had the lowest surface energy of 19 endings of 9 low-index faces that aren't polar, each in its smallest cell, at chemical potentials midway between those of the film's equilibria with its two neighbouring solids. In rev-vdW-DF2's tests of this slab with Cl, CO and an adatom, a finer k-mesh than the energies' moved an energy of adsorption by up to 0.005 eV (0.3%), a wider cell (where the site was the same) by 0.04 eV (2.4%), and more held layers by 0.09 eV (5.5%), where the percentages are of those energies' mean size. Its outer atoms shift off their symmetric places, in patterns that lie within 0.02 eV a cell of one another. The film is taken to be this form of the crystal, though it may grow in another, or be amorphous.", "method": "Plane-wave PAW DFT in our DFT code. rev-vdW-DF2 made the structures and vibrations, from starts that learned potentials proposed, and r²SCAN+rVV10, optB88-vdW and RPBE are single points on those structures. optB88-vdW is close kin to rev-vdW-DF2, so their agreement shows little, and RPBE has no dispersion, so it binds large fragments too weakly. A star marks what is adsorbed. Each fragment is alone in its cell on a clean face, where a film that grows is crowded and rough. Energies are electronic, with no zero-point energy unless they say so. The slab is W24Si60, with its lowest 48 atoms held, in a cell of 1.24 nm² by 25 Å, with a dipole correction. Its k-mesh is 2×2 shifted for structures and 3×3 for energies, which are extrapolated from a Gaussian smearing of 0.2 eV. Each energy had a search for lower electronic states. rev-vdW-DF2's also tested for a magnet, and the other methods have spin only where it found one. Wavenumbers are with the slab held still, so by the reduced mass the stretch of a bond to one of its atoms is too low, by up to about half where that atom is much the lighter. Reactants and products are each at their lowest found, and apart, from runs that aren't among those timed here. Free molecules and solids were relaxed in rev-vdW-DF2 too, in cells and meshes of their own, and each method has one cutoff for them and the slab. Atoms count as bonded within 1.22 times the sum of their covalent radii plus 0.1 Å, and hollows of different stacking aren't told apart.", "search": "The learned potential PET-MAD began 18 scans and 40 guesses with the bonds half made, and refined the lowest, which it also tried at 24 other places. Another learned potential climbed from 32 copies of the lowest tops. DFT tried 2 of the lowest paths, and a lower one may exist. Moves between sites and conformers are taken to be faster than the step. One calculator jumped between all these structures, which is the likely cause of any warning on its trajectory's energy.", "known_errors": ["Against 15 barriers of small molecules on Ru, Rh, Ir and NiAl, derived from measurements (three are those of functionals that match molecular beams, one of them RPBE), the mean absolute error was 0.41 eV (46% of the mean size) in rev-vdW-DF2, 0.50 (55%) in r²SCAN+rVV10, 0.35 (39%) in optB88-vdW and 0.16 (18%) in RPBE. On average rev-vdW-DF2 put the 7 from the gas 0.56 eV (77%) too low, the 5 splittings on the surface 0.29 eV (31%) too low and the 3 recombinations 0.28 eV (22%) too high. In rev-vdW-DF2, 29 differences between them of over 0.2 eV (0.87 on average) were 58% off, and 86% had the right sign. So rev-vdW-DF2 missed our pass mark (0.2 eV and 25%, with differences under 50% off and 85% right in sign). RPBE met it. Trends between faces are barely tested. No measured case had a halogen, a precursor or a large ligand, or was on Mo or a silicide.", "A random 162 steps were searched again on PET-MAD alone, about three times as hard and from another seed. In rev-vdW-DF2 its top was over 0.1 eV lower (about 14% of a typical barrier) in 24, and that much higher in 11. Only 10 of the lower ones were converged saddles that lead to the products, and those were at most 0.5 eV lower.", "As a test of the program alone, VASP made r²SCAN+rVV10 single points on the same structures for 1099 steps of smaller fragments without spin. Its barriers differed from our DFT code's by a mean 0.004 eV (0.6% of their mean size), and by at most 0.03."], "outcome": "The top is a saddle that was converged on DFT's forces, with a negative curvature along its mode. DFT relaxations from its two sides gave the structures before and after it. Those could stop at 0.05 eV/Å, so either may be a shelf and no true minimum.", "top_above_the_reactants_eV": {"rev-vdW-DF2": 0.38, "r²SCAN+rVV10": 0.43, "optB88-vdW": 0.39, "RPBE": 0.47, "range": "0.09 eV, 22% of their mean size (0.05 eV without RPBE)"}, "top_above_the_free_molecule_eV": {"rev-vdW-DF2": -0.06, "r²SCAN+rVV10": -0.16, "optB88-vdW": -0.04, "RPBE": 0.34, "range": "0.50 eV, 333% of their mean size (0.12 eV without RPBE)", "signs": "differ, but only by RPBE's"}, "reaction_energy_eV": {"rev-vdW-DF2": -1.52, "r²SCAN+rVV10": -1.64, "optB88-vdW": -1.61, "RPBE": -1.53, "range": "0.12 eV, 8% of their mean size (0.12 eV without RPBE)", "signs": "agree"}, "rates": {"about": "By transition-state theory, at kT/h over the highest in free energy of the top and the two sides, with no tunnelling, diffusion or count of equivalent paths. Where two fragments meet, a constant is per site, and is to be multiplied by both coverages. The adsorbate's atoms vibrate harmonically on a rigid slab, with imaginary modes and those under 50 cm⁻¹ raised to that, which understates the entropy of what is loosely bound.", "°C": [200, 300, 400], "forward": {"rev-vdW-DF2_zero_point_change_to_the_top_eV": -0.16, "rev-vdW-DF2_prefactor_over_the_top_at_300_°C_per_s": "6.8e+11", "log10_rate_constant_per_s": {"rev-vdW-DF2": [9.5, 9.9, 10.2], "r²SCAN+rVV10": [9.0, 9.5, 9.8], "optB88-vdW": [9.4, 9.8, 10.1], "RPBE": [8.5, 9.1, 9.5], "range": [1.0, 0.8, 0.7], "range_without_RPBE": [0.5, 0.4, 0.4]}}, "backward": {"rev-vdW-DF2_zero_point_change_to_the_top_eV": -0.06, "rev-vdW-DF2_prefactor_over_the_top_at_300_°C_per_s": "4.6e+12", "log10_rate_constant_per_s": {"rev-vdW-DF2": [-6.9, -3.5, -1.1], "r²SCAN+rVV10": [-8.6, -4.9, -2.3], "optB88-vdW": [-8.0, -4.3, -1.8], "RPBE": [-8.0, -4.4, -1.8], "range": [1.7, 1.4, 1.2], "range_without_RPBE": [1.7, 1.4, 1.2]}}, "from_the_gas": {"about": "Of an ideal gas that is trapped at every collision, and then either leaves or takes this step, on 15 sites a nm².", "collisions_per_site_and_s_at_10_Pa": [19000.0, 17000.0, 16000.0], "log10_chance_per_collision": {"rev-vdW-DF2": [-1.6, -1.8, -1.9], "r²SCAN+rVV10": [-0.7, -1.0, -1.2], "optB88-vdW": [-1.9, -2.1, -2.2], "RPBE": [-5.9, -5.4, -5.0], "range": [5.2, 4.4, 3.8], "range_without_RPBE": [1.2, 1.1, 1.0]}}}, "in_rev-vdW-DF2": {"apart": {"H2O*": "O to 1 Si", "H*": "H to 1 Si", "OH*": "O to 1 Si"}, "along_the_path": {"before": {"eV_against_the_top_on_the_structures_mesh": -0.38, "parting_O1–H3_Å": 0.98, "bonded": "O to 1 Si"}, "top": {"eV_against_the_top_on_the_structures_mesh": 0.0, "parting_O1–H3_Å": 1.27, "bonded": "O to 1 Si; H to 1 Si"}, "after": {"eV_against_the_top_on_the_structures_mesh": -1.26, "parting_O1–H3_Å": 3.04, "bonded": "O to 1 Si; H to 1 Si"}}, "at_the_top": {"bonds_to_the_slab_Å": {"O1–Si(s)": [1.83], "H3–Si(s)": [1.82]}, "own_bonds_Å": {"O1–H2": 0.98}, "bader_charge_e": -0.45, "bader_charges_e": {"O1": -1.25, "H2": 0.57, "H3": 0.23}, "work_function_eV": {"clean": 4.63, "with_it": 4.35}, "largest_move_of_a_slab_atom_Å": 0.34, "wavenumbers_cm-1": "1232i 121 275 447 478 775 947 1158 3577", "structure_Å": "O1 0.00 0.00 1.60; H2 0.48 0.76 1.99; H3 -1.02 0.45 1.00; Si(s) 0.74 -0.43 -0.01; Si(s) -2.12 0.53 -0.46"}}, "notes": ["No barrier was sought between the gas and its adsorbed state."], "run_times": ["a search for a fragment's poses with the learned potential PET-MAD (87 atoms): 291 s on 16 vCPUs (AMD EPYC).", "a search for a step's saddles with the learned potential PET-MAD (87 atoms): 951 s on 16 vCPUs (AMD EPYC).", "rev-vdW-DF2 search for a saddle and its ends in our DFT code, with the learned potential PET-MAD choosing the steps (87 atoms): 562 s on 16 vCPUs (AMD EPYC).", "rev-vdW-DF2 relaxation of a slab in our DFT code (84 atoms): 26 s on 16 vCPUs (AMD EPYC).", "rev-vdW-DF2 single point on a slab in our DFT code, with a search for lower electronic states, 3 runs (84 to 87 atoms): 16 to 233 s each on 16 vCPUs (AMD EPYC).", "r²SCAN+rVV10 single point on a slab in our DFT code, with a search for lower electronic states, 2 runs (84 to 87 atoms): 82 to 133 s each on 16 vCPUs (AMD EPYC).", "optB88-vdW single point on a slab in our DFT code, with a search for lower electronic states, 2 runs (84 to 87 atoms): 29 to 44 s each on 16 vCPUs (AMD EPYC).", "RPBE single point on a slab in our DFT code, with a search for lower electronic states, 2 runs (84 to 87 atoms): 19 to 42 s each on 16 vCPUs (AMD EPYC).", "searches for saddles and their ends with a learned potential, and not DFT (87 atoms): 18 s on one shared H100.", "rev-vdW-DF2 force constants of an adsorbate by finite differences in our DFT code (87 atoms): 243 s on 16 vCPUs (AMD EPYC)."]}